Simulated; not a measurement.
{"subject": "Segregation of Si in place of Ru to the metastable form of the coincidence interface of RuAl(110) with O-terminated α-quartz SiO2(0001)", "series": ["Guests in place of Ru at the metastable form of the coincidence interface of RuAl(110) with O-terminated α-quartz SiO2(0001), in which the guest changes", "Si in place of Ru at the interfaces of RuAl (CsCl type), in which the other material or the faces that meet changes"], "method": "Plane-wave PAW r²SCAN, at a cutoff of 540 eV, with no spin–orbit coupling, zero-point energy or entropy. The periodic cell has 234 sites and one guest for every 1.26 nm² of the interface, 8.4 Å from its images. Its size is fixed, and its second interface, whose atoms are held, is 13.8 Å away across the RuAl. The learned potential PET-MAD proposed forms at the interface from 67 starts. r²SCAN relaxed 9 of those forms, mostly the likeliest to be lowest. The perfect crystal, in a cell of 128 sites, was searched likewise. Throughout, the perfect crystal included, the guest replaces one Ru atom. It may prefer another sort of site, which isn't compared here. A guest beside a vacancy wasn't tried, and a large one may lie lower there. Nor was it tried on the sites of the SiO2 or inside that, where it may lie lower. Relaxations ran to 0.015 eV/Å, looser than the program's default, on 3 k-points with a Gaussian smearing of 0.25 eV. Each energy is a single point on 19 k-points, at a smearing of 0.15 eV, with a search for lower electronic states, extrapolated to no smearing. In those the program solves a few k-points and interpolates to the rest, which isn't its default, and the search's trials take a coarser mesh. The other cells' meshes are about as dense. The other methods are such single points on r²SCAN's lowest structures, scaled to their own volume of RuAl: PBEsol (510 eV, lengths × 0.9975) and RPBE (510 eV, lengths × 1.0131). Neighbours are an element's atoms up to 1.25 times as far as its nearest. A segregation energy is a form's energy less that of the guest's lowest form in the perfect crystal, so a negative one means that the interface binds it. The perfect crystal's lowest form was also relaxed in r²SCAN in a cell of 432 sites. That changes its lowest energy by -0.11 eV in r²SCAN, and the segregation energies count from there. PBEsol and RPBE take r²SCAN's change. Whether the guest would dissolve or precipitate isn't tested.", "known_errors": "In our tests on 6 cases at interfaces, twice the area moved the lowest segregation energy by 0.04 eV on average (8% of the mean size, and at most 0.11 eV), and the change in the work of separation by 0.07 eV on average (8% of the mean size, and at most 0.18 eV). Harder searches on other potentials found a form over 0.05 eV lower, in the bulk or at the interface, in none of 20 random cases, and on the faces in 4 of 20. None of those tests had a compound wire or SiO2. ", "lab_check": "Too few measurements could be compared to pass or fail our segregation energies at interfaces. Against the only one, a loosely measured enthalpy at Al's interface with Al₂O₃, r²SCAN bound the guest too weakly, by 57% of the measured size.", "clean_interface": {"method": "r²SCAN", "surface_cells_of_wire_and_partner": [10, 6], "angle_between_their_shortest_lattice_vectors_deg": 0.0, "wire_strain_percent": 0, "partner_principal_strains_percent": [1.1, -1.0], "wire_thickness_A": 13.8, "partner_thickness_A": 10.8, "wire_atoms_in_a_full_layer": 20, "wire_atoms_added_at_the_interface": 12, "wires_outer_layers": [{"atoms": 12, "spacing_from_the_partners_first_layer_A": 1.1}], "pairs_across_the_interface": {"Al-O": {"shortest_A": 1.73, "within_2.24_A": {"pairs_per_nm2": 11.9, "mean_A": 1.87}}, "Al-Si": {"shortest_A": 2.62, "within_2.78_A": {"pairs_per_nm2": 0.8, "mean_A": 2.62}}, "Ru-O": {"shortest_A": 2.02, "within_2.54_A": {"pairs_per_nm2": 5.6, "mean_A": 2.19}}, "Ru-Si": {"shortest_A": 2.67, "within_3.08_A": {"pairs_per_nm2": 1.6, "mean_A": 2.83}}}, "work_of_separation_J_m2": 5.75, "parted_face": "The faces keep the interface's own arrangement or number of atoms, so they aren't both perfect.", "work_of_adhesion_against_a_perfect_face_J_m2": 5.1, "work_of_parting_one_layer_within_the_wire_J_m2": 2.83, "bonds_that_the_partners_bare_face_formed_A": {"O-O": [1.45, 1.61, 1.61, 1.62, 1.62]}, "partner": "Every layer of it has distorted, by 0.16 to 1.11 Å.", "doubts": ["Some of these results are doubtful; see the notes after them."], "found_by": "learned potentials' searches over translations and the number of the wire's formula units, with the lowest forms relaxed in r²SCAN. The orientation and termination were chosen, and the interface was kept sharp.", "antisites": "The clean interface already has Ru on sites of the crystal's Al (0.5 to 2.6 Å from the plane). Sites here are named by their atoms in the clean cell. So a guest or vacancy in such an atom's place is really on the other sublattice, and its binding includes that antisite's removal, while the other element in its place restores the crystal's order.", "notes_on_the_results": {"doubts": ["It has an electronic state 0.21 eV a cell below the one in which it was relaxed."]}}, "doubts": ["Some of these results are doubtful; see the notes after them."], "in_the_perfect_crystal": [{"form": "in place of Ru", "r²SCAN": {"site_without_the_guest": {"neighbours": "8 Al at a mean 2.58 Å and 6 Ru at a mean 2.98 Å", "Voronoi_volume_A3": 13.3}, "guest_to_neighbours_A": {"Al": [2.71, 2.71, 2.71, 2.71, 2.71, 2.71, 2.71, 2.71], "Ru": [2.87, 2.88, 2.88, 2.88, 2.88, 2.88]}, "guest_Voronoi_volume_A3": 14.2, "largest_move_of_the_host_A": 0.13, "guest_Bader_charge_e": -0.94}}], "at_the_interface": [{"form": "in place of Ru, 0.8 Å from the plane (the roomiest site)", "such_places_per_nm2": 0.79, "r²SCAN": {"site_without_the_guest": {"neighbours": "1 O at a mean 2.20 Å, 4 Ru at a mean 2.50 Å and 3 Al at a mean 2.84 Å", "Voronoi_volume_A3": 16.4}, "guest_off_that_site_A": 0.33, "guest_to_neighbours_A": {"O": [1.69], "Ru": [2.31, 2.41, 2.44]}, "guest_Voronoi_volume_A3": 14.6, "largest_move_of_the_host_A": 0.76, "guest_Bader_charge_e": 1.27, "segregation_energy_eV": -2.85}}, {"form": "in place of Ru, 2.6 Å from the plane", "such_places_per_nm2": 0.79, "r²SCAN": {"site_without_the_guest": {"neighbours": "6 Ru at a mean 2.60 Å, 6 Al at a mean 2.87 Å and 2 O at a mean 3.57 Å", "Voronoi_volume_A3": 14.3}, "guest_to_neighbours_A": {"Ru": [2.36, 2.39, 2.5, 2.52, 2.55, 2.66], "Al": [2.73, 2.88, 2.88, 2.94, 2.94, 3.24]}, "guest_Voronoi_volume_A3": 13.9, "largest_move_of_the_host_A": 0.37, "guest_Bader_charge_e": 0.45, "segregation_energy_eV": -2.82}}, {"form": "off its site, 0.9 Å from the plane, with one Ru site left empty 2.6 Å away", "such_places_per_nm2": 0.79, "r²SCAN": {"site_without_the_guest": {"neighbours": "2 O at a mean 2.29 Å, 2 Ru at a mean 2.50 Å, 5 Al at a mean 2.72 Å and 1 Si at a mean 2.67 Å", "Voronoi_volume_A3": 13.7}, "guest_off_that_site_A": 2.56, "guest_to_neighbours_A": {"O": [1.8], "Ru": [2.27, 2.29]}, "guest_Voronoi_volume_A3": 16.0, "largest_move_of_the_host_A": 0.66, "guest_Bader_charge_e": 0.8, "segregation_energy_eV": -2.62}}, {"form": "in place of Ru, 0.5 Å from the plane", "such_places_per_nm2": 0.79, "r²SCAN": {"site_without_the_guest": {"neighbours": "2 O at a mean 2.17 Å and 4 Ru at a mean 2.54 Å", "Voronoi_volume_A3": 14.7}, "guest_to_neighbours_A": {"O": [1.73], "Ru": [2.33, 2.37, 2.4, 2.8]}, "guest_Voronoi_volume_A3": 13.5, "largest_move_of_the_host_A": 0.4, "guest_Bader_charge_e": 1.33, "segregation_energy_eV": -2.58}}, {"form": "in place of Ru, 0.7 Å from the plane", "such_places_per_nm2": 0.79, "r²SCAN": {"site_without_the_guest": {"neighbours": "1 O at a mean 2.02 Å, 5 Ru at a mean 2.66 Å and 3 Al at a mean 2.79 Å", "Voronoi_volume_A3": 14.8}, "guest_to_neighbours_A": {"O": [1.73], "Ru": [2.34, 2.42, 2.49, 2.82]}, "guest_Voronoi_volume_A3": 13.1, "largest_move_of_the_host_A": 0.55, "guest_Bader_charge_e": 1.0, "segregation_energy_eV": -2.12}}, {"form": "in place of Ru, 0.6 Å from the plane", "such_places_per_nm2": 0.79, "r²SCAN": {"site_without_the_guest": {"neighbours": "1 O at a mean 2.17 Å, 4 Ru at a mean 2.65 Å and 4 Al at a mean 2.80 Å", "Voronoi_volume_A3": 15.6}, "guest_off_that_site_A": 0.56, "guest_to_neighbours_A": {"O": [1.67]}, "guest_Voronoi_volume_A3": 15.4, "largest_move_of_the_host_A": 0.71, "guest_Bader_charge_e": 1.12, "segregation_energy_eV": -1.96}}, {"form": "in place of Ru, 2.5 Å from the plane (the tightest site)", "such_places_per_nm2": 0.79, "r²SCAN": {"site_without_the_guest": {"neighbours": "7 Al at a mean 2.60 Å and 6 Ru at a mean 2.94 Å", "Voronoi_volume_A3": 13.6}, "guest_to_neighbours_A": {"Ru": [2.35, 2.45, 2.82], "Al": [2.58, 2.6, 2.69, 2.75, 2.76, 2.82, 2.85]}, "guest_Voronoi_volume_A3": 14.1, "largest_move_of_the_host_A": 0.39, "guest_Bader_charge_e": -0.26, "segregation_energy_eV": 0.03}}], "lowest_form": {"segregation_energy_eV": {"r²SCAN": -2.85, "PBEsol": -2.99, "RPBE": -2.94}, "agreement": "The methods agree on the sign. In r²SCAN, PBEsol and RPBE the interface binds the guest. They span 0.14 eV, or 5% of the largest."}, "cohesion": {"method": "The cell is parted between its two materials by 13 Å of vacuum, with a dipole correction, and relaxed. The change in the work of separation is the guest's energy on the faces less that in its lowest form at the interface (Rice and Wang's measure), so a positive one strengthens it and a negative one embrittles it. This is ideal brittle parting, with no plasticity, and it matters only as far as the guest gathers there. r²SCAN relaxed 2 of the potential's forms on the faces. The two materials stay joined at the cell's second interface.", "lab_check": "This sort missed its lab check, of the sign of a guest's effect on adhesion. With the guest in the lowest form that counted on either face, r²SCAN (in some cases r²SCAN+rVV10) had the right sign in 12 of 13 cases where it lowers a measured adhesion, and in 6 of 11 where it raises one (3 of 11 before we found values on oxides' faces unsound, and stopped counting them). With the guest kept on the wire's face those were 9 of 13 and 9 of 11. Most of the measurements are loose, and a bare face can be far more reactive than a real one.", "doubts": ["The bare oxygen-rich face is far more reactive than a real one, and the lowest way of pairing its oxygens wasn't searched for.", "Some of these results are doubtful; see the notes after them."], "with_the_guest_on_the_face_of_the_wire": {"form": "in place of Ru, 0.2 Å beneath the outermost plane of the face of RuAl", "r²SCAN": {"site_without_the_guest": {"neighbours": "4 Ru at a mean 2.52 Å and 4 Al at a mean 2.90 Å"}, "guest_to_neighbours_A": {"Ru": [2.38, 2.42, 2.42, 2.45], "Al": [2.77, 2.9, 2.93, 3.05]}, "largest_move_of_the_host_A": 0.15, "guest_Bader_charge_e": 0.37, "change_in_work_function_eV": -0.05, "segregation_energy_eV": -2.85}, "change_in_work_of_separation_eV_per_guest": {"r²SCAN": 0.0, "PBEsol": 0.04, "RPBE": 0.21}, "at_this_coverage": {"r²SCAN": {"J_m2": 0.0, "percent_of_the_clean_work": 0.0}}, "agreement": "In RPBE it raises the work of this parting, which may not be the easiest. In r²SCAN and PBEsol the value is within 0.05 eV of zero. They span 0.21 eV, or 100% of the largest."}, "with_the_guest_on_the_face_of_the_other_material": "No value is given. That parting may be the easier one.", "notes_on_the_results": {"doubts": ["In r²SCAN, PBEsol and RPBE, on the faces, the cell without the guest is magnetic, and the guest can change its moments.", "The clean RuAl parts more easily within itself, so this isn't where the joint would break, and its own atoms may also gain by staying on the other face.", "So its faces are metastable, and the value of a guest that disturbs them is unsure by up to about 2.1 eV."]}}, "structure": {"about": "The lowest form at the interface, relaxed in r²SCAN, in Å, from the guest outwards. The interface is normal to z.", "cell": [[0.0, 8.436, 0.0], [-14.914, 0.0, 0.0], [-0.378, -0.368, 24.604]], "atoms": "Si 0.00 0.00 0.00; O -0.44 0.74 1.45; Ru -1.25 0.17 -1.93; Ru -1.08 -2.16 0.01; Ru 1.74 0.31 -1.68; Al 0.36 -1.95 -1.99; Al -2.80 0.08 -0.02; O -2.44 -1.03 1.33; Ru 1.98 2.26 -0.13; Si 0.03 1.97 2.38; Al 0.10 2.34 -2.02; O 0.84 2.95 1.39; O 1.63 -1.00 2.88; Al 3.90 -0.05 0.25; Al -2.78 -1.96 -2.00; O 1.00 1.44 3.56; O 2.00 -3.26 1.44; Al 0.24 0.19 -4.09; Si 2.67 -2.09 2.32; Ru 0.27 -4.11 0.01; Ru 3.21 -1.74 -1.99; Al -2.78 2.27 -2.10; O 3.69 -1.58 1.13; O -1.15 2.85 3.06; Si -3.03 -2.18 2.32; Si 1.52 0.03 4.13; O -3.43 2.60 1.15; Al 3.16 -3.22 0.05; Al 3.29 2.31 -2.34; Ru -1.32 -4.04 -1.93; Ru -1.22 -1.94 -4.07; Ru -4.26 0.17 -1.92; O 4.28 1.02 1.63; O -1.88 -3.04 3.11; Ru 1.75 -1.92 -4.07; Ru 1.77 -4.03 -2.02; Ru -1.27 2.29 -4.12; Al -2.74 0.18 -4.12; Ru 4.18 2.68 -0.14; Al -2.92 4.04 0.21; O -1.99 0.07 4.61; Ru 1.70 2.32 -4.13; O -3.93 -3.19 1.38; Al 3.23 0.22 -4.14; Ru 4.85 0.27 -2.03; O 0.47 -0.52 5.24; O -3.89 -1.34 3.38; O -3.93 1.35 3.41; Si -4.63 2.08 2.13; Si -3.56 0.02 4.21; O 2.98 0.20 4.78; O 3.56 -2.64 3.56; Al 0.22 -4.03 -4.12; Al -5.82 0.00 0.04; O -5.60 1.05 1.39; Si -1.00 -0.24 5.85; Si -1.24 -4.26 3.99; O 0.24 -3.92 4.58; Si 5.17 2.17 2.33; O 4.20 3.29 2.98; Al -5.35 -3.06 0.13; Ru -4.32 -4.02 -1.93; Ru -4.22 -1.92 -4.13; Ru -4.26 2.29 -4.13; Ru -1.24 0.19 -6.23; Al -2.76 -4.04 -4.15; Al -5.76 -1.82 -2.20; Ru 1.73 0.19 -6.21; O -6.16 -1.62 0.99; Ru 4.70 -3.99 -1.89; Al -5.75 2.25 -2.02; Ru 4.72 -1.89 -4.07; Al 0.23 -1.91 -6.23; Al 3.26 -4.02 -4.17; Al 0.24 2.31 -6.24; O 6.03 2.82 1.10; Al 6.18 -1.94 -1.95; Ru 4.77 2.33 -4.21; O -2.19 3.86 5.26; O 2.78 3.84 5.10; O -1.51 -1.54 6.66; O -0.99 1.02 6.87; O -5.58 3.28 2.73; Al -2.71 -1.91 -6.20; Al 6.28 2.42 -2.09; Si 3.98 -4.08 4.16; Al -5.75 0.19 -4.11; O -4.41 -0.10 5.57; O 0.93 2.75 6.50; Si 4.09 -0.29 5.84; Si 1.33 4.12 5.73; Al -2.73 2.30 -6.24; O 6.10 1.61 3.53; Al 3.24 -1.91 -6.20; O 6.52 -2.96 1.45; Al 3.21 2.32 -6.27; O 6.88 -0.72 2.76; O 5.51 -0.47 5.07; Al 6.22 0.22 -4.24; Ru -1.25 -4.03 -6.24; Ru -4.23 0.20 -6.24; O 1.43 -3.10 6.79; Ru 1.73 -4.01 -6.23; Al 6.42 -4.12 0.18; Ru -7.37 0.22 -1.99; O -4.62 -3.80 4.78; O 3.64 -1.66 6.56; Si 6.61 0.18 4.07; O -6.52 -2.78 3.33; Ru 4.71 0.21 -6.27; Si -7.32 -2.02 2.14; Si -0.03 2.09 7.61; Al -5.73 -4.01 -4.18; O 4.18 0.86 6.97; Si -3.63 -4.30 5.93; Si -5.95 -4.15 3.94; O 5.35 -3.88 4.97; Si 2.50 -2.18 7.60; O -4.19 2.78 6.60; Ru -7.09 -3.97 -1.85; Al 0.27 0.20 -8.36; Si -2.53 -2.10 7.78; Al 6.23 -4.00 -4.08; O -6.92 0.39 4.86; Si -5.94 -0.08 6.05; O 1.75 -0.92 8.25; O -3.53 -3.16 7.08; Ru -4.22 -4.02 -6.26; Ru -7.27 -1.91 -4.14; Ru -7.19 2.33 -4.14; Ru -1.24 -1.90 -8.33; Al -5.74 -1.91 -6.21; Ru 1.77 -1.92 -8.32; Ru -1.22 2.31 -8.36; Al -5.72 2.32 -6.25; Ru 4.73 -4.00 -6.23; Al -2.74 0.21 -8.35; Ru 1.72 2.33 -8.36; O -0.92 3.28 8.24; O 0.77 1.38 8.81; Al 3.19 0.23 -8.36; Al 6.20 -1.90 -6.27; O -3.42 -0.91 8.43; Al 6.24 2.32 -6.27; O -6.36 -1.54 6.57; Al 0.23 -4.00 -8.37; O 6.12 2.55 6.52; O -7.05 3.68 4.97; Si 5.10 1.98 7.65; O -6.02 0.97 7.28; Ru -4.23 -1.91 -8.29; Si -5.05 2.14 7.80; Ru -7.20 0.21 -6.27; O -1.72 -2.80 8.98; Si 1.35 0.03 9.49; Ru -4.22 2.32 -8.34; Si 6.55 3.95 5.86; Al -2.70 -4.02 -8.35; Ru 4.69 -1.89 -8.36; O 4.22 3.18 8.25; O 3.13 -3.02 8.81; Al 3.25 -4.03 -8.37; Ru 4.73 2.31 -8.36; O -4.03 1.59 8.93; Al -5.71 0.21 -8.36; Si -3.54 0.21 9.58; Ru -7.22 -4.01 -6.25; O 6.83 -3.44 7.06; Al 6.23 0.20 -8.39; Si -1.15 -4.21 9.52; O 0.31 -0.75 10.48; Al 0.36 -1.87 -10.35; Ru -1.22 0.18 -10.48; O 6.58 -1.09 8.26; Ru 1.75 0.21 -10.53; O 5.92 1.35 8.87; O -2.23 0.35 10.52; Al 0.25 2.31 -10.51; O 2.56 0.46 10.51; Si -7.31 -2.19 7.69; Al -2.82 -1.85 -10.34; O -5.99 3.24 8.50; Al -5.73 -4.02 -8.37; Al -2.66 2.32 -10.41; Si 3.89 -4.27 9.48; Al 3.21 2.32 -10.41; Al 6.18 -4.00 -8.36; Al 3.23 -1.90 -10.50; O 0.15 -3.92 10.44; Ru -7.21 -1.91 -8.34; O -2.25 3.50 10.47; Ru -7.22 2.32 -8.35; O -6.40 -2.67 8.95; Ru -4.26 0.26 -10.52; Ru 1.73 -4.02 -10.48; Ru -1.25 -3.93 -10.61; Si 6.41 -0.05 9.49; Ru 4.69 0.22 -10.48; O 2.99 3.39 10.62; O -4.59 -0.26 10.78; O 5.34 -0.64 10.57; Ru -4.17 -4.04 -10.46; Al -5.66 -1.93 -10.37; Al -0.15 0.02 12.07; Al -5.78 2.36 -10.39; Si -6.11 -4.09 9.64; O 5.15 -3.72 10.33; Ru 1.06 -2.26 11.94; Al 6.15 -1.88 -10.41; Ru 1.62 1.90 12.00; Ru 4.75 -4.03 -10.56; Ru -1.76 1.96 12.02; O -4.82 -4.03 10.65; Al 6.24 2.31 -10.46; Al 2.87 -0.42 12.08; Al -3.03 -0.29 12.12; Ru -1.24 -2.04 -12.28; O -7.17 0.31 10.35; Al 0.01 3.78 12.08; Ru -7.16 0.16 -10.55; Ru 4.55 -2.28 11.95; Ru 4.26 2.04 12.11; Al -3.30 -4.39 11.84; Al 2.80 -4.09 12.16; Ru -4.61 -2.26 12.15; Ru -4.64 1.84 12.24; Al -6.17 -0.23 11.78; Ru -7.26 -3.99 -10.48; Al 5.76 0.00 12.20; O -7.26 3.95 10.76; Al 5.93 3.96 11.82; Al -6.05 4.02 12.25; Ru -7.51 1.93 12.05; Ru -7.56 -2.30 12.24"}, "notes_on_the_results": {"doubts": ["The clean interface is only metastable. ", "In r²SCAN, at the interface, the final single point has forces of up to 0.35 eV/Å, so the form may lie somewhat lower.", "In r²SCAN and RPBE, at the interface, the cell without the guest is magnetic, which may be an artefact."]}, "run_times": ["relaxations with the learned potential PET-MAD, which propose the guest's sites, 3 runs (128 to 234 atoms): 51 to 1,570 s each on 16 vCPUs (AMD EPYC).", "r²SCAN relaxation, 3 runs (128 atoms): 80 to 184 s each on 8 vCPUs (AMD EPYC).", "r²SCAN single point, with a search for lower electronic states, in the DFT code, 6 runs (128 to 432 atoms): 33 to 209 s each on one H100.", "r²SCAN single point, with a search for lower electronic states, in the DFT code (128 atoms): 363 s on 16 vCPUs (AMD EPYC).", "PBEsol stresses of the perfect crystal, for its lattice, in the DFT code (2 atoms): 5 s on 16 vCPUs (AMD EPYC).", "PBEsol single point, with a search for lower electronic states, in the DFT code (128 atoms): 217 s on 16 vCPUs (Intel Xeon).", "PBEsol single point, with a search for lower electronic states, in the DFT code, 5 runs (128 to 234 atoms): 25 to 118 s each on one H200.", "RPBE stresses of the perfect crystal, for its lattice, in the DFT code (2 atoms): 5 s on 16 vCPUs (AMD EPYC).", "RPBE single point, with a search for lower electronic states, in the DFT code (128 atoms): 210 s on 16 vCPUs (AMD EPYC).", "RPBE single point, with a search for lower electronic states, in the DFT code, 5 runs (128 to 234 atoms): 24 to 160 s each on one H200.", "r²SCAN relaxation, 13 runs (234 atoms): 289 to 1,102 s each on 16 vCPUs (AMD EPYC, Intel Xeon).", "r²SCAN single point, with a search for lower electronic states, in the DFT code, 9 runs (128 to 234 atoms): 28 to 313 s each on one H200.", "r²SCAN relaxation, 5 runs (234 to 432 atoms): 19 to 47 s each on one H100.", "r²SCAN relaxation, 3 runs (234 atoms): 61 to 99 s each on one H200."]}